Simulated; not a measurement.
{"formula": "Na6CuF8", "space_group": "I4/mmm", "property": "magnetic ground state among collinear orders", "method": {"name": "r²SCAN+U (U = 3 eV on Cu)", "program": "dft", "known_error": "It can choose the wrong order, or give one to a crystal that really has none, and on three antiferromagnets of divalent Cu in our tests, r²SCAN with a U made the strongest coupling 1.3 to 1.9 times the measured one. Its competing phases and elements may have used any of our builds. Put on one zero, their energies agreed within 0.13 meV per atom in nine of ten, but about one magnetic run in fifty ended in another state."}, "notes": ["The moments are spins alone, and a site's is that within a sphere whose radius is about 0.4 of its atom's shortest bond.", "A label such as F2 counts that element's sites, in the structure's order.", "In our tests on five chlorides and bromides, the gap in r²SCAN with a U was up to 1.5 eV too narrow. We have tested no fluoride, whose gap may be several eV too narrow.", "With a U, an order of the d orbitals can distort a crystal far more than it really does."], "caution": "Some of these results are doubtful; see the notes after them.", "structure": {"cell": {"a": 6.494, "c": 9.087}, "sites": [["Na", "4c", 0, 0.5, 0], ["Na", "8f", 0.25, 0.25, 0.25], ["Cu", "2a", 0, 0, 0], ["F", "4d", 0, 0.5, 0.25], ["F", "4e", 0, 0, 0.2105], ["F", "8h", 0.2279, 0.2279, 0]], "relaxed_in": "r²SCAN+U (U = 3 eV on Cu)", "starting_structure": "a calculated one, made by putting other elements into a structure from the Materials Project or the Crystallography Open Database and relaxing it with the learned potential PET-OMat"}, "values": {"magnetic_order": "ferromagnetic", "kind_of_order_is_decided_in_this_method": false, "net_moment_μB_per_formula_unit": 1.0, "magnetisation_T": 0.061, "site_moments_μB": {"Cu": 0.81, "F2": 0.05}, "list_of_orders": [{"order": "spins opposed in all of the Cu–Cu pairs at 6.46 Å and none at 6.49 Å", "energy_meV_per_magnetic_atom": -0.2}, {"order": "spins opposed in half of the Cu–Cu pairs at 6.46 Å and all at 6.49 Å", "energy_meV_per_magnetic_atom": -0.1}, {"order": "spins opposed in half of the Cu–Cu pairs at 6.46 Å and half at 6.49 Å", "energy_meV_per_magnetic_atom": -0.1}, {"order": "parallel spins", "energy_meV_per_magnetic_atom": 0}]}, "ground_state": {"method": "r²SCAN+U", "program": "dft", "energy_above_hull_meV_per_atom": 12}, "notes_on_the_results": {"notes": ["By their coarse meshes of k-points, the list's energies can be several meV off.", "The lowest orders that were compared lie within 1 meV per magnetic atom of each other, so in this method the crystal would order only below about 10 K, if at all, unless other pairs of spins couple more strongly.", "The crystal's relaxation began in space group Fm-3m with 15 atoms in the primitive cell, and didn't keep that symmetry.", "The magnetic order is undecided, since the lowest states are too close to rank with confidence. One of them has opposed spins and no net moment, and the values are for another.", "No state is clearly lower than this one, of those found from five collinear starts. The list's distances and energies, per Cu, are from rougher runs with fewer k-points, on the structure relaxed from parallel spins. With the full k-points, and relaxed only where that promised a gain, the best other state lies 0.2 meV per Cu lower. That is so slight that parallel spins are shown by convention. The gap depends on the order: in r²SCAN+U and on the same k-points, another state, with opposed spins and no net moment, has a gap that is 0.08 eV wider. In the rougher runs, an opposed order at −0.1 meV per Cu has a gap in r²SCAN+U that is 0.15 eV wider than parallel spins'. The list leaves out the state without moments, which lies at +1105.", "The electrons with a U may settle in several states, and this is the lowest that a search found in this cell. The orbitals with a U have less symmetry than the starting structure, and the atoms were free to follow. A run that starts from free atoms' orbitals, with high parallel spins, ends instead in a metal. That lies 37 meV per atom above the lowest state that a search of the orbitals finds, with both on a starting guess that a learned potential had relaxed and DFT hadn't."]}}